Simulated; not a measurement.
{"formula": "Bi2SeSI2", "space_group": "Pm", "property": "electric field gradients and quadrupole couplings", "method": {"name": "r²SCAN+rVV10", "program": "dft", "known_error": "In our tests on 74 crystals, 83 quadrupole couplings of various elements lay typically 10% from the measured ones, and within 25% four times in five, though small ones can be far off."}, "notes": ["The gradients are for atoms at rest. Vzz is the tensor's principal value of largest size. A coupling is the size of eQVzz/h, for the isotope's tabulated quadrupole moment Q (Stone, IAEA, INDC(NDS)-0833, 2021, and for Bi arXiv:2503.19488). A site's number counts its element's sites in the structure's order. The gradients are calculated with harder PAW data than usual, which can change the gradients at elements other than Bi by about a tenth.", "Spin–orbit coupling is left out, which can move the gradients at and beside Bi and I. In our tests it moved some heavy elements' by next to nothing, and Bi's in Bi₂Se₃ by over half.", "The remaining notes are on the crystal's structure and ground state.", "Without spin–orbit coupling, the gap in r²SCAN+rVV10 of a compound of Pb, Bi or Po can be far wider than the real one, as it is in PbTe and Bi₂Te₃.", "With spin–orbit coupling a gap in r²SCAN+rVV10 is usually too narrow, so it needn't be nearer the real one than the gap without."], "values": {"sites": {"Bi1": {"Vzz_1e21_V_per_m2": -18.0, "asymmetry": 0.41, "Vzz_axis": "at 79° to its shortest bond (to S)", "isotope": "209Bi", "quadrupole_coupling_size_MHz": 183, "highest_NQR_line_MHz": 30.1}, "Bi2": {"Vzz_1e21_V_per_m2": 9.28, "asymmetry": 0.5, "Vzz_axis": "at 45° to its shortest bond (to S)", "isotope": "209Bi", "quadrupole_coupling_size_MHz": 94.7, "highest_NQR_line_MHz": 15.5}, "Se": {"Vzz_1e21_V_per_m2": -4.75, "asymmetry": 0.15}, "S": {"Vzz_1e21_V_per_m2": -3.55, "asymmetry": 0.41, "isotope": "33S", "quadrupole_coupling_size_MHz": 5.95, "highest_NQR_line_MHz": 3.06}, "I1": {"Vzz_1e21_V_per_m2": 10.6, "asymmetry": 0.35, "isotope": "127I", "quadrupole_coupling_size_MHz": 177, "highest_NQR_line_MHz": 51.8}, "I2": {"Vzz_1e21_V_per_m2": 10.4, "asymmetry": 0.04, "isotope": "127I", "quadrupole_coupling_size_MHz": 172, "highest_NQR_line_MHz": 51.7}}}, "structure": {"cell": {"a": 6.788, "b": 4.186, "c": 7.468, "beta": 92.93}, "sites": [["Bi", "1a", 0, 0, 0], ["Bi", "1b", 0.0352, 0.5, 0.4392], ["Se", "1a", 0.2659, 0, 0.2984], ["S", "1b", 0.7983, 0.5, 0.1418], ["I", "1a", 0.7343, 0, 0.6118], ["I", "1b", 0.2989, 0.5, 0.8273]], "relaxed_in": "r²SCAN+rVV10", "starting_structure": "a calculated one from the Open Quantum Materials Database"}, "ground_state": {"method": "r²SCAN+rVV10", "program": "dft", "energy_above_hull_meV_per_atom": 22, "magnetic_order": "none"}, "notes_on_the_results": {"notes": ["By Löwdin's projections, Bi1's p orbital along the axis of Vzz holds 0.80 electrons, and the two across it 0.73 each on average; Bi2's p orbital along the axis of Vzz holds 0.73 electrons, and the two across it 0.78 each on average. These counts move charge from anions to cations, so they compare only between sites with like neighbours, and to about 0.03 electron. In our tests an imbalance of under 0.2 electron followed the gradient poorly."]}, "run_times": {"this_property": ["r²SCAN+rVV10 single point with electric field gradients (6 atoms, 180 k-points, 800 eV cutoff): 2.1 min on 4 vCPUs (Intel Xeon).", "r²SCAN+rVV10 single point (6 atoms, 180 k-points): 67 s on 4 vCPUs (Intel Xeon).", "Together these used 13 vCPU-minutes."]}}